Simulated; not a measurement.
{"formula": "Y3PtSn3", "space_group": "C2/m", "property": "Mössbauer parameters", "of": {"nucleus": "119Sn"}, "method": {"name": "r²SCAN", "program": "dft", "known_error": "In our tests its isomer shifts missed 27 measured ones by 0.12 mm/s on average, and its splittings were typically a quarter off, and too large for tin(II)."}, "notes": ["The parameters are for atoms at rest. Velocities are for the γ ray of 23.87 keV. The splitting has the sign of eQVzz, for the excited level's tabulated quadrupole moment Q of −132 mb (Stone, IAEA, INDC(NDS)-0833, 2021). A site's number counts its element's sites in the structure's order.", "The isomer shift is against CaSnO₃ or SnO₂, from the density at the nucleus by a straight line that is fitted to the measured shifts of 27 sites. How well it ranks similar crystals hasn't been tested.", "Spin–orbit coupling is left out, which can move the gradients at and beside Pt and Sn. In our tests it moved some heavy elements' by next to nothing, and Bi's in Bi₂Se₃ by over half."], "values": {"sites": {"Sn1": {"isomer_shift_mm_per_s": 1.7, "quadrupole_splitting_mm_per_s": -1.42, "Vzz_1e21_V_per_m2": 17.2, "asymmetry": 0.04, "Vzz_axis": "at 75° to its shortest bond (to Pt)"}, "Sn2": {"isomer_shift_mm_per_s": 1.9, "quadrupole_splitting_mm_per_s": 1.04, "Vzz_1e21_V_per_m2": -12.5, "asymmetry": 0.22, "Vzz_axis": "along b"}, "Sn3": {"isomer_shift_mm_per_s": 1.77, "quadrupole_splitting_mm_per_s": -1.02, "Vzz_1e21_V_per_m2": 11.5, "asymmetry": 0.64, "Vzz_axis": "at 68° to its shortest bond (to Pt)"}}, "mean_isomer_shift_mm_per_s": 1.79}, "structure": {"cell": {"a": 11.121, "b": 4.505, "c": 14.937, "beta": 109.59}, "sites": [["Y", "4i", 0.0235, 0, 0.3791], ["Y", "4i", 0.0974, 0, 0.9232], ["Y", "4i", 0.2384, 0, 0.2356], ["Pt", "4i", 0.2546, 0, 0.6177], ["Sn", "4i", 0.3553, 0, 0.465], ["Sn", "4i", 0.3703, 0, 0.9237], ["Sn", "4i", 0.4782, 0, 0.7667]], "relaxed_in": "r²SCAN", "starting_structure": "a calculated one from the Alexandria database"}, "ground_state": {"method": "r²SCAN", "program": "dft", "energy_above_hull_meV_per_atom": 27, "magnetic_order": "none"}, "notes_on_the_results": {"notes": ["By Löwdin's projections, Sn1's valence shell holds 1.38 s and 3.01 p electrons, of which the p orbital along the axis of Vzz holds 0.87 electrons, and the two across it 1.07 each on average; Sn2's valence shell holds 1.35 s and 3.08 p electrons, of which the p orbital along the axis of Vzz holds 1.15 electrons, and the two across it 0.96 each on average; Sn3's valence shell holds 1.34 s and 3.16 p electrons, of which the p orbital along the axis of Vzz holds 0.93 electrons, and the two across it 1.12 each on average. These counts move charge from anions to cations, so they compare only between sites with like neighbours, and to about 0.03 electron. In our tests such counts followed large changes of a gradient, but not always those of about 10%. In a few test crystals an s electron was worth about +3.6 mm/s of shift, and a p electron −0.4."]}, "run_times": {"this_property": ["r²SCAN single point with electric field gradients, 2 runs (14 atoms): 18 s (288 k-points) and 30 s (576 k-points) on 16 vCPUs (AMD EPYC).", "r²SCAN single point (14 atoms, 288 k-points): 27 s on 16 vCPUs (AMD EPYC).", "Together these used 20 vCPU-minutes."]}}